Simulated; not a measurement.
{"material": "amorphous Ba₄₀Al₃₅Hf₂₅ oxide", "family": "amorphous high-κ oxides", "design": {"base": "Hf", "second": "Ba", "second_percent": 40, "third": "Al", "third_percent": 35, "fourth": null, "fourth_percent": 0, "nitrogen": 0}, "nominal_atomic_percent": {"Al": 14.43, "Ba": 16.49, "Hf": 10.31, "O": 58.76}, "method": "One cell of this glass, which learned potentials quenched from the melt and DFT then relaxed. One cell's values scatter about the glass's. Springs kept the hot anions from pairing. So fast a quench leaves more disorder than a real glass has, and the composition may really crystallise or unmix. VASP then calculated the cells in r²SCAN+rVV10 at one k-point, without spin. A cell counts as relaxed if no force is over 0.15 eV/Å. A learned potential proposes how the ions follow a strain or a field, and directions in which it slides are pinned. That can leave one cell's modulus a fifth too high. The moduli are Voigt's averages, an upper bound. Neighbours are counted within 1.32 times the cation's usual distance to its three nearest anions, and their means are over the cations. The mean bond length averages each kind of bond's median. The formation energy is from the elements' crystals and molecules, whose runs had their own cutoff and k-meshes, with no correction. The electrons' responses are plain r²SCAN's. The spectrum is of independent electrons on a finer mesh, with the empty bands raised by HSE06's shift. Tauc's line is fitted where α is 30,000 to 200,000 per cm, and no gap is given where it ends well below the cells' lowest transitions. The index is at 633 nm, from ε∞ in a finite field, with that spectrum's dispersion.", "check_against_measurements": {"summary": "Against measurements on dense films and bulk glasses of oxides and oxynitrides, this method's mean error, and its root-mean-square error in a change, were: density 1% low and 5% (45 cases); Young's modulus 18% low and 21% (29 cases); index 1% high and 3% (34 cases); dielectric constant κ 3% low and 37% (76 cases); Tauc gap 13% low and 23% (31 cases, and 1 with no value). Over amorphous materials of all sorts, they were 1% high and 2% for 50 bond lengths, and 1% high and 13% for 53 coordination numbers. No formation energy or thermal conductivity was compared.", "properties": {"density": {"bar": "met", "least_change_taken_as_resolved": "12%"}, "Young's modulus": {"bar": "missed, with an error in a change of 21% (23% among films), against a bar of 11% and 64% for predicting no change", "least_change_taken_as_resolved": "26%"}, "refractive index": {"bar": "missed, with an error in a change of 4.1% among films, against a bar of 3.5% and 19% for predicting no change", "least_change_taken_as_resolved": "7%"}, "dielectric constant κ": {"bar": "missed, with an error in a change of 37% (45% among films), against a bar of 15% and 90% for predicting no change", "least_change_taken_as_resolved": "57%"}, "Tauc gap": {"bar": "missed, with an error in a change of 23%, against a bar of 9% and 39% for predicting no change", "least_change_taken_as_resolved": "26%"}, "mean bond length": {"bar": "missed, with an error in a change of 2.7% among films, against a bar of 2% and 22% for predicting no change", "least_change_taken_as_resolved": "4%"}, "mean coordination number": {"bar": "missed, with an error in a change of 13% (15% among films), against a bar of 10% and 69% for predicting no change", "least_change_taken_as_resolved": "17%"}}}, "atoms_in_the_cell": {"Al": 14, "Ba": 16, "Hf": 10, "O": 57}, "density_g_per_cm3": 5.359, "youngs_modulus_gpa": 70.923, "mean_coordination": 5.625, "mean_bond_length_angstrom": 2.346, "formation_energy_ev_per_atom": -3.342, "bulk_modulus_gpa": 61.589, "shear_modulus_gpa": 27.11, "failures": [], "structure_from_the_learned_potential": {"cubic_cell_side_angstrom": 11.797, "positions_angstrom": {"Al": [[10.587, 0.651, 3.921], [8.404, 5.758, 9.033], [11.641, 2.997, 9.345], [11.354, 5.807, 7.875], [0.586, 5.777, 1.661], [2.594, 8.502, 5.989], [3.514, 3.824, 3.847], [4.053, 1.847, 6.379], [10.144, 4.751, 11.624], [7.169, 8.664, 6.063], [6.402, 11.486, 9.538], [2.184, 7.15, 8.707], [9.301, 2.92, 2.233], [8.369, 8.73, 8.736]], "Ba": [[2.495, 4.762, 10.955], [3.509, 1.136, 10.018], [6.865, 5.039, 3.836], [9.714, 3.493, 5.794], [2.007, 3.962, 6.882], [4.876, 8.279, 3.282], [10.609, 9.598, 5.446], [5.216, 6.103, 6.969], [7.313, 3.042, 11.352], [5.071, 8.601, 9.74], [7.889, 11.375, 1.066], [7.175, 0.84, 4.383], [0.826, 10.317, 9.489], [9.304, 0.218, 8.106], [0.073, 10.389, 1.719], [2.964, 11.601, 3.694]], "Hf": [[4.534, 2.381, 1.512], [2.517, 8.283, 0.344], [0.874, 2.735, 3.115], [11.02, 7.413, 10.524], [0.415, 0.936, 6.306], [11.349, 1.612, 0.106], [1.157, 6.464, 4.642], [5.114, 10.528, 6.553], [4.362, 10.593, 0.736], [6.703, 2.925, 7.795]], "O": [[3.063, 5.71, 8.361], [9.865, 8.737, 9.696], [6.806, 10.33, 5.523], [4.531, 8.425, 0.561], [2.94, 10.147, 10.978], [5.73, 8.653, 7.156], [11.76, 11.025, 7.231], [11.1, 11.637, 11.25], [7.372, 4.327, 9.119], [0.651, 1.2, 1.691], [1.032, 8.446, 5.164], [5.569, 10.54, 2.322], [6.85, 7.434, 4.882], [4.069, 3.326, 5.402], [4.889, 0.547, 5.588], [7.04, 1.318, 9.445], [3.124, 6.944, 5.251], [3.658, 9.759, 5.406], [2.129, 6.515, 1.244], [1.005, 2.191, 10.423], [7.563, 10.214, 9.254], [6.827, 4.257, 6.329], [2.408, 1.238, 6.734], [0.35, 4.573, 8.852], [7.449, 7.237, 8.993], [10.444, 3.253, 10.679], [6.343, 1.718, 1.668], [0.184, 5.791, 6.234], [8.24, 3.09, 3.592], [0.381, 8.588, 11.609], [8.669, 8.857, 6.994], [2.672, 7.375, 10.355], [1.986, 4.68, 3.975], [4.734, 2.479, 7.877], [9.416, 1.704, 0.93], [11.756, 6.551, 3.091], [11.474, 5.891, 0.12], [5.746, 11.105, 11.134], [10.638, 2.307, 3.236], [3.648, 0.653, 0.973], [4.742, 4.181, 2.673], [4.467, 3.134, 11.513], [2.582, 8.532, 7.736], [5.028, 11.198, 8.445], [7.863, 1.757, 6.791], [0.561, 4.006, 1.629], [0.523, 2.695, 5.137], [10.125, 0.802, 5.602], [9.183, 4.367, 1.222], [9.418, 5.942, 10.52], [2.619, 9.702, 1.891], [0.456, 0.07, 4.312], [2.918, 2.347, 3.025], [11.348, 2.081, 7.875], [0.323, 7.169, 8.823], [9.653, 5.606, 7.808], [9.682, 11.215, 3.094]]}}, "structure_relaxed_by_dft": {"cubic_cell_side_angstrom": 11.777, "positions_angstrom": {"Al": [[10.577, 0.639, 3.911], [8.379, 5.768, 9.03], [11.604, 3.027, 9.328], [11.316, 5.846, 7.83], [0.592, 5.776, 1.642], [2.593, 8.493, 5.972], [3.498, 3.824, 3.848], [4.042, 1.834, 6.382], [10.12, 4.76, 11.619], [7.164, 8.627, 6.059], [6.384, 11.464, 9.532], [2.182, 7.138, 8.68], [9.293, 2.907, 2.235], [8.349, 8.715, 8.734]], "Ba": [[2.495, 4.747, 10.923], [3.5, 1.121, 10.013], [6.909, 5.035, 3.769], [9.667, 3.464, 5.839], [1.969, 3.937, 6.887], [4.873, 8.255, 3.286], [10.56, 9.575, 5.404], [5.193, 6.046, 6.897], [7.3, 3.067, 11.35], [5.057, 8.579, 9.714], [7.845, 11.359, 1.096], [7.203, 0.828, 4.423], [0.854, 10.245, 9.429], [9.341, 0.195, 8.173], [0.063, 10.394, 1.666], [2.976, 11.583, 3.692]], "Hf": [[4.534, 2.383, 1.524], [2.508, 8.261, 0.347], [0.873, 2.739, 3.11], [11.003, 7.393, 10.496], [0.406, 0.919, 6.29], [11.341, 1.645, 0.087], [1.154, 6.473, 4.611], [5.115, 10.499, 6.539], [4.34, 10.563, 0.742], [6.69, 2.894, 7.809]], "O": [[3.062, 5.697, 8.336], [9.843, 8.727, 9.69], [6.807, 10.287, 5.505], [4.53, 8.399, 0.564], [2.928, 10.141, 10.975], [5.714, 8.616, 7.128], [11.724, 10.984, 7.207], [11.11, 11.67, 11.144], [7.382, 4.316, 9.097], [0.664, 1.204, 1.667], [1.027, 8.441, 5.165], [5.542, 10.522, 2.342], [6.859, 7.392, 4.873], [4.018, 3.317, 5.411], [4.897, 0.545, 5.593], [7.001, 1.325, 9.469], [3.118, 6.933, 5.227], [3.66, 9.742, 5.384], [2.151, 6.476, 1.226], [1.021, 2.273, 10.41], [7.55, 10.207, 9.228], [6.813, 4.185, 6.302], [2.401, 1.205, 6.724], [0.3, 4.605, 8.82], [7.414, 7.236, 9.014], [10.407, 3.268, 10.661], [6.348, 1.733, 1.677], [0.174, 5.787, 6.197], [8.248, 3.057, 3.61], [0.388, 8.565, 11.585], [8.655, 8.828, 6.994], [2.667, 7.376, 10.327], [1.958, 4.671, 3.951], [4.71, 2.47, 7.883], [9.406, 1.704, 0.921], [11.752, 6.611, 3.039], [11.463, 5.887, 0.108], [5.73, 11.062, 11.122], [10.632, 2.289, 3.225], [3.649, 0.655, 0.99], [4.745, 4.175, 2.689], [4.482, 3.13, 11.502], [2.596, 8.527, 7.72], [5.013, 11.166, 8.435], [7.884, 1.717, 6.843], [0.526, 4.007, 1.624], [0.52, 2.681, 5.134], [10.104, 0.787, 5.589], [9.17, 4.373, 1.247], [9.386, 5.944, 10.518], [2.603, 9.676, 1.891], [0.464, 0.069, 4.302], [2.914, 2.348, 3.015], [11.344, 2.078, 7.871], [0.33, 7.187, 8.788], [9.612, 5.676, 7.787], [9.672, 11.178, 3.087]]}}, "run_times": ["melt and quench on the learned potential PET-MAD-S 1.6 (with VASP's single points, to correct its pressure), 6 runs (97 atoms): 7,459 to 11,341 s each on 4 vCPUs (AMD EPYC).", "r²SCAN+rVV10 relaxation in VASP, 6 runs (97 atoms): 380 to 1,898 s each on 16 vCPUs (AMD EPYC, Intel Xeon).", "r²SCAN response to a field in VASP, 4 runs (97 atoms): 1,525 to 2,359 s each on 16 vCPUs (AMD EPYC).", "r²SCAN+rVV10 force constants in VASP, 4 runs (97 atoms): 795 to 1,062 s each on 16 vCPUs (AMD EPYC).", "r²SCAN+rVV10 elastic constants in VASP, 6 runs (97 atoms): 989 to 1,733 s each on 16 vCPUs (AMD EPYC, Intel Xeon).", "HSE06 levels in VASP, 4 runs (97 atoms): 199 to 274 s each on 16 vCPUs (AMD EPYC, Intel Xeon).", "r²SCAN optical spectrum in VASP, 4 runs (97 atoms): 908 to 1,388 s each on 16 vCPUs (AMD EPYC)."]}